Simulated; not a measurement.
{"formula": "C9H14BrNO", "space_group": "Cc", "property": "orbital make-up of the electronic states", "method": {"name": "r²SCAN+rVV10, with Löwdin's projections of the states", "program": "our DFT code", "known_error": "In our tests on 61 crystals, our DFT code and VASP agreed within 0.05 eV on a centre and 1 point on a share nine times in ten, but another choice of orbitals often changes a share by 10 to 60% of itself, and typically moves a centre by 0.1 eV, or by 0.3 for an early metal's d and 0.7 for a metal's p."}, "notes": ["Our DFT code projects the states on free atoms' orbitals, made orthogonal by Löwdin's method, and our own script averages over energy, so counts and shares are approximate.", "A shell's centre is the mean energy of the middle 80% of its filled states, over all its element's atoms, and its marks are the means around their 10% and 90% points. Its count includes its share of the bonds, so a formally empty shell has one too.", "Energies are from the valence-band top, and states are counted down to −12 eV. A shell may have gaps between its marks, so its centre is a mean and needn't be a level. Weight in a distant band can pull a mark far out, and the centre too.", "The shares of the highest filled and the lowest empty state are means over any states that are degenerate with them. Those within 0.3 eV can differ, since a flatter band nearby can outweigh that state.", "The rest of the states lies in shells that aren't named, such as most elements' outer s, or in no orbital, as between the atoms.", "These states are calculated without spin–orbit coupling, which would split Br 4p.", "The remaining notes are on the crystal's structure and ground state.", "In a crystal of molecules, the gap in r²SCAN+rVV10 was typically 35 to 45% narrower than by G₀W₀ in our tests."], "caution": "Some of these results are doubtful; see the notes after them.", "values": {"filled_shells": {"C 2p": {"electrons_per_atom": 2.9, "centre_eV": -5.09, "lower_mark_eV": -8.8, "upper_mark_eV": -2.4}, "H 1s": {"electrons_per_atom": 0.7, "centre_eV": -5.25, "lower_mark_eV": -9.7, "upper_mark_eV": -2.6}, "O 2p": {"electrons_per_atom": 4.6, "centre_eV": -2.47, "lower_mark_eV": -7.5, "upper_mark_eV": -0.1}, "N 2p": {"electrons_per_atom": 2.6, "centre_eV": -6.62, "lower_mark_eV": -10.5, "upper_mark_eV": -2.9}, "Br 4p": {"electrons_per_atom": 5.1, "centre_eV": -2.41, "lower_mark_eV": -5.2, "upper_mark_eV": -1.7}}, "shares_within_0.3_eV_of_the_valence_band_top_percent": {"O 2p": 51, "C 2p": 32, "N 2p": 7, "H 1s": 7, "Br 4p": 1, "the rest": 2}, "shares_within_0.3_eV_of_the_conduction_band_bottom_percent": {"C 2p": 39, "N 2p": 18, "H 1s": 13, "O 2p": 8, "Br 4p": 8, "the rest": 14}, "shares_of_the_highest_filled_state_percent": {"O 2p": 50, "C 2p": 33, "H 1s": 8, "N 2p": 7, "Br 4p": 1, "the rest": 2}, "shares_of_the_lowest_empty_state_percent": {"C 2p": 35, "N 2p": 16, "H 1s": 16, "Br 4p": 10, "O 2p": 8, "the rest": 16}}, "structure": {"cell": {"a": 5.888, "b": 18.571, "c": 8.048, "beta": 95.32}, "sites": [["C", "4a", 0, 0.0514, 0], ["C", "4a", 0.0279, 0.3036, 0.0599], ["C", "4a", 0.1355, 0.1594, 0.4135], ["C", "4a", 0.1614, 0.1052, 0.2716], ["C", "4a", 0.1579, 0.0969, 0.9025], ["C", "4a", 0.3371, 0.1391, 0.175], ["C", "4a", 0.3462, 0.2074, 0.4178], ["C", "4a", 0.3833, 0.114, 0.0072], ["C", "4a", 0.4435, 0.4105, 0.659], ["H", "4a", 0.081, -0.0006, 0.0327], ["H", "4a", 0.0735, 0.1473, 0.8622], ["H", "4a", 0.1197, 0.1339, 0.5336], ["H", "4a", 0.1849, 0.2752, 0.0404], ["H", "4a", 0.1967, 0.0691, 0.7888], ["H", "4a", 0.2301, 0.0537, 0.3214], ["H", "4a", 0.3041, 0.2648, 0.4192], ["H", "4a", 0.328, 0.4428, 0.7279], ["H", "4a", 0.3435, 0.4605, 0.4208], ["H", "4a", 0.3555, 0.3595, 0.6282], ["H", "4a", 0.4852, 0.1539, 0.9474], ["H", "4a", 0.4622, 0.2121, 0.6766], ["H", "4a", 0.4855, 0.0645, 0.0202], ["H", "4a", 0.4819, 0.3084, 0.883], ["O", "4a", 0.098, 0.2664, 0.7078], ["N", "4a", 0.4378, 0.1933, 0.2537], ["Br", "4a", 0.1186, 0.4055, 0.0871]], "relaxed_in": "r²SCAN+rVV10", "starting_structure": "a measured one from the Crystallography Open Database"}, "ground_state": {"method": "r²SCAN+rVV10", "program": "our DFT code", "energy_above_hull_meV_per_atom": 224, "magnetic_order": "none"}, "notes_on_the_results": {"notes": ["What a shell has below the lowest energy that is counted, as in the 2s bands of N, O and F, is left out, so its count can be short. That limit may run through a band here, so the marks and centres of N 2p may depend on it.", "The remaining notes are on the crystal's structure and ground state.", "Its volume ends 7% smaller than in the measured structure from which it began. The calculation leaves out thermal and zero-point expansion."]}, "run_times": {"this_property": ["Our DFT code, r²SCAN+rVV10 single point with density of states (52 atoms, 75 k-points, 700-point k-mesh for the density of states): 3.4 min on 16 vCPUs (Intel Xeon)."]}}